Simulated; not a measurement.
{"material": "amorphous As₃₉Ge₂₆S₃₅", "nominal_atomic_percent": {"As": 39.0, "Ge": 26.0, "S": 35.0}, "how_its_cells_were_made": "A learned potential (a NEP) cooled 6 melts of about 100 atoms (starting temperature 1200 K) at 0.7 K/ps, under 0.3 GPa, and another, PET-MAD, annealed them. VASP, in r²SCAN+rVV10 without spin, then relaxed each glass's atoms and volume at 0 K. The melts were cooled under a load, which was chosen to bring six trial glasses near their measured densities. So fast a quench leaves more disorder than a real glass has, and the composition may really crystallise or unmix.", "cells": 6, "density": {"method": "The volume that VASP's r²SCAN+rVV10 gave after the learned potential's quench.", "known_error": "It was about 4% under the measured density in 32 chalcogenide glasses and films.", "g_per_cm3": 3.88}, "thermal_conductivity": {"method": "Calculated by the harmonic theory of Allen and Feldman, in r²SCAN+rVV10 without spin, by our plane-wave PAW DFT code. That relaxed each cell's atoms again at its volume, to 0.003 eV/Å, and found its force constants by perturbation theory, at 300 eV and Γ. They were interpolated to 4×4×4 wavevectors, with the long-ranged forces of the Born charges. A mode's diffusivity sums its couplings to the others by the heat flux, and we gave that sum's delta function a Gaussian's standard deviation of 0.54 to 0.58 meV, which is four spacings of the lower half of the modes. The modes have Bose–Einstein statistics, and the structure is frozen at every temperature. Anharmonicity, the long free paths of sound waves, any electrons' heat and a film's interfaces are left out.", "known_error": "It usually reads low, and it failed its check on changes. For about 35 chalcogenide glasses and films at room temperature, it gave a median of about 0.75 of the measured value, and 0.6 to 1.15 for eight in ten. Most bulk selenides read about 0.7, as did Ge₂Sb₂Te₅, the best-measured film, while one laboratory's films and two Te-rich glasses mostly read high. It followed the changes among bulk Ge–Ga–Se glasses, but among like tellurides it did worse than assuming none. Other temperatures are unchecked, and many such glasses soften or crystallise below 600 K.", "numerical_tests": "In tests on about ten chalcogenide cells, another k-point moved the value at 300 K by up to 4%, and the recommended 500 eV by about 1% at most. Leaving out the Born charges' forces lowered it by 2 to 6%. VASP's force constants, with our own sum, gave 7% more in one cell. Twice the atoms moved GeSe₂'s by −1 ± 3%.", "at_300_k_w_per_m_k": 0.199, "its_standard_error_over_the_cells": 0.004, "by_cell_at_300_k_w_per_m_k": {"1": 0.201, "2": 0.184, "3": 0.204, "4": 0.199, "5": 0.212, "6": 0.195}, "thermal_diffusivity_at_300_k_mm2_per_s": 0.133, "by_temperature_w_per_m_k": {"100 K": 0.17, "150 K": 0.186, "200 K": 0.193, "250 K": 0.197, "300 K": 0.199, "400 K": 0.202, "500 K": 0.203, "600 K": 0.204}}, "minimum_thermal_conductivity": {"method": "Cahill and Pohl's formula, for comparison, with the speeds of sound from Voigt's averages of VASP's r²SCAN+rVV10 elastic constants. For those a learned potential proposed how the ions follow a strain.", "known_error": "It reads high. For about 35 chalcogenides, the value at 300 K was a median 1.3 times the measured one, and 1.1 to 2.1 for eight in ten. Such cells' Young's moduli average about 14% under the measured ones, so the speeds are probably a little low.", "longitudinal_and_transverse_speeds_km_per_s": [3.08, 1.74], "at_300_k_w_per_m_k": 0.41, "at_high_temperature_w_per_m_k": 0.42}, "thermodynamics": {"method": "Our harmonic sums over the same r²SCAN+rVV10 modes of our DFT code, at constant volume.", "known_error": "They weren't checked against measurements. They leave out anharmonicity, expansion, the glass transition and the configurational entropy.", "heat_capacity_j_per_g_k": {"100 K": 0.244, "150 K": 0.312, "200 K": 0.35, "250 K": 0.372, "300 K": 0.385, "400 K": 0.4, "500 K": 0.407, "600 K": 0.411}, "vibrational_entropy_at_300_k_j_per_k_and_mole_of_atoms": 33.7, "zero_point_energy_mev_per_atom": 35.4}, "vibrations": {"method": "Our sums over the same harmonic r²SCAN+rVV10 modes and Allen–Feldman diffusivities of our DFT code, with the cells pooled. A participation ratio is 1 where all atoms share a mode's energy equally.", "known_error": "They weren't checked against measurements. In four cells of various glasses, VASP's wavenumbers agreed within about 5 cm⁻¹ (root mean square). So small a cell describes the lowest band poorly, and overstates a localised mode's participation ratio.", "columns": ["per cent of the modes", "their mean diffusivity in mm²/s", "per cent of the conductivity at 300 K", "their mean participation ratio at Γ", "per cent of the infrared intensity at Γ, by the Born charges of every cell"], "by_wavenumber_per_cm": {"0 to 50": [8.0, 0.453, 29.4, 0.46, 0.8], "50 to 100": [18.3, 0.249, 37.0, 0.49, 2.9], "100 to 150": [18.4, 0.137, 20.0, 0.41, 6.9], "150 to 200": [10.7, 0.059, 4.9, 0.24, 6.3], "200 to 250": [15.6, 0.029, 3.4, 0.16, 7.8], "250 to 300": [8.3, 0.023, 1.4, 0.1, 13.4], "300 to 350": [8.4, 0.032, 1.8, 0.08, 28.7], "350 to 400": [9.4, 0.03, 1.8, 0.09, 26.4], "400 to 450": [3.0, 0.015, 0.3, 0.06, 6.7]}}, "dielectric_response": {"method": "Perturbation theory in r²SCAN+rVV10 by our DFT code, on one shifted k-point, with the ions' part from the harmonic modes at Γ. One soft mode can dominate that part in a cell, so these are medians over every cell.", "known_error": "These weren't checked against measurements, and defect levels in a quenched cell's gap can inflate them. In 99 chalcogenide cells the electronic constant was a median 6% above that of a method in VASP, and the static one 9%. In every cell, the program warned that the k-points may be too few for this response.", "electronic_dielectric_constant": 9.11, "static_dielectric_constant": 12.5, "mean_born_charges_e": {"As": 0.08, "Ge": 2.28, "S": -1.81}}, "run_times": ["r²SCAN+rVV10 relaxation, perturbation theory with a field and Allen–Feldman sums in our DFT code, 6 runs (97 to 103 atoms): 575 to 840 s each on 16 vCPUs (AMD EPYC)."]}